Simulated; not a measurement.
{"formula": "Ba2Ir2Ga2B", "space_group": "C2/m", "property": "electric field gradients and quadrupole couplings", "method": {"name": "r²SCAN", "program": "dft", "known_error": "These runs use's own PAW data, which differ from the ground state's."}, "notes": ["The gradients are for atoms at rest. Vzz is the tensor's principal value of largest size. A coupling is the size of eQVzz/h, for the isotope's tabulated quadrupole moment Q (Stone, IAEA, INDC(NDS)-0833, 2021).", "Spin–orbit coupling is left out, which can move the gradients at and beside Ir. In our tests it moved some heavy elements' by next to nothing, and Bi's in Bi₂Se₃ by over half."], "caution": "Some of these results are doubtful; see the notes after them.", "structure": {"cell": {"a": 11.987, "b": 4.466, "c": 8.032, "beta": 128.92}, "sites": [["Ba", "4i", 0.4357, 0, 0.6821], ["Ir", "4i", 0.1894, 0, 0.0793], ["Ga", "4i", 0.2033, 0, 0.7803], ["B", "2a", 0, 0, 0]], "relaxed_in": "r²SCAN", "starting_structure": "a calculated one from the Alexandria database"}, "values": {"sites": {"Ba": {"Vzz_1e21_V_per_m2": -5.84, "asymmetry": 0.01, "isotope": "137Ba", "quadrupole_coupling_size_MHz": 33.3, "highest_NQR_line_MHz": 16.7}, "Ir": {"Vzz_1e21_V_per_m2": 10.7, "asymmetry": 0.44, "Vzz_axis": "at 47° to its shortest bond (to B)", "isotope": "191Ir", "quadrupole_coupling_size_MHz": 211, "highest_NQR_line_MHz": 109}, "Ga": {"Vzz_1e21_V_per_m2": 9.14, "asymmetry": 0.89, "isotope": "69Ga", "quadrupole_coupling_size_MHz": 37.8, "highest_NQR_line_MHz": 21.2}, "B": {"Vzz_1e21_V_per_m2": -2.45, "asymmetry": 0.06, "isotope": "11B", "quadrupole_coupling_size_MHz": 2.4, "highest_NQR_line_MHz": 1.2}}}, "ground_state": {"method": "r²SCAN", "program": "dft", "energy_above_hull_meV_per_atom": 0, "magnetic_order": "none"}, "notes_on_the_results": {"notes": ["By Löwdin's projections in the DFT code, Ir's d orbitals hold 8.01 electrons, and dxy + dx²−y² − (dxz + dyz)/2 − dz² is −0.04, with z along the axis of Vzz. These counts move charge from anions to cations, so they compare only between sites with like neighbours, and to about 0.03 electron. A positive imbalance makes Vzz more positive, but uneven p orbitals, which aren't counted, often outweigh it.", "The gradient at Ir is less sure than the known error says.", "At Ba, Ga and B, a coarser mesh of k-points may change the gradient by up to a quarter, or by 0.04 × 10²¹ V/m² where it is small.", "Where the asymmetry is near 1, Vzz's sign and axis say little."]}, "run_times": {"this_property": ["r²SCAN single point with electric field gradients (7 atoms, 2,430 k-points): 34 s on 16 vCPUs (Intel Xeon).", "r²SCAN single point with electric field gradients on a coarser k-mesh as a check (7 atoms, 1,120 k-points): 74 s on 4 vCPUs (Intel Xeon).", "r²SCAN single point (7 atoms, 576 k-points): 14 s on 16 vCPUs (AMD EPYC).", "Together these used 18 vCPU-minutes."]}}